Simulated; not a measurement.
{"what": "the Cl 2p, Zn 2p, Ga 2p and O 1s XPS lines at a defect", "defect": "a vacancy of O", "passivant": "Cl", "place": "3.3 Å into the amorphous InGaZnO₄ from interface 1, amorphous InGaZnO₄ under amorphous SiO₂", "stack": "amorphous SiO₂ on amorphous InGaZnO₄", "series": ["XPS lines: Cl at the O vacancy of amorphous InGaZnO₄ in a stack of amorphous SiO₂ on amorphous InGaZnO₄, by its depth at interface 1, amorphous InGaZnO₄ under amorphous SiO₂"], "model": "The clean cell has 245 atoms and is 11.0 × 11.0 Å in the plane. It repeats 14 Å of amorphous InGaZnO₄ and 12 Å of amorphous SiO₂, with no vacuum. The periodic stack has 14 Å of amorphous InGaZnO₄ and 12 Å of amorphous SiO₂, with two abrupt interfaces and no hydrogen. Both glasses were melted and quenched together, with walls to keep their cations from mixing, on the learned potential NEP89, and then annealed on the learned potential PET-MAD, while a restraint kept the layers from polarising along the normal. This one was chosen from 8 that r²SCAN relaxed, by their energies, gaps, built-in fields and odd coordinations. r²SCAN aged it by keeping whichever of 644 local disturbances lowered it, and relaxed its atoms and its period at a fixed area. The disorder of so small a cell leaves a built-in field of about 0.6 V/nm in the amorphous SiO₂, in r²SCAN. It is one model of many possible local structures.", "method": "XPS binding energies by ΔSCF in VASP 6.6.1, with plane waves to 420 eV and PAW potentials, in the screened hybrid HSE06, the meta-GGA r²SCAN and the GGA PBEsol, each self-consistent. A binding energy is the total energy with one core electron taken from one atom, less the ground state's, with the atoms held. The valence electrons relax about the hole. The hole is spherical and has no spin, and the other core electrons are frozen, so there are no multiplets, spin–orbit splittings, satellites or widths. The structures were relaxed beforehand in our DFT code's HSE06. The runs have the one k-point (¼, ¼, ¼). The electron leaves the cell, and the hole's periodic images are removed by this study's own solution of Komsa and Pasquarello's model, with the layers' calculated optical permittivities. That leaves a lone hole at its nearest interface, with the thick layer on each side going on for ever, and with any layer of under 8.5 Å between them as it is. No layer has free carriers. The defect has the lowest form that a search found near its site, from starts that were built by rule or proposed by learned potentials. It's named as it was built, and its bonds show what it became. Only a few of the added and near atoms have a hole. Most near ones were picked for a bond to an added atom or for the largest change of their potential in our DFT code, so they aren't typical. Each charge has the spin that a search for lower electronic states found in our DFT code, and keeps it with the hole. Of the charges that stayed at the defect, those given are up to three that HSE06 has lowest as the Fermi level crosses the upper half of the gap of amorphous InGaZnO₄, with the one at its top, and the neutral one of a bare O vacancy. None under −4 was tried, and those over +4 only for some impurities and added protons. The defect's own images are removed by that model too, with static permittivities, and its cell is lined up with the clean stack at the far atoms. The PAW files are Cl_GW, Ga_d, In_d, O, Si_GW and Zn. VASP's warning from BRMIX comes once, as a charged cell's run starts from neutral atoms' densities, and is harmless there. Where mixing didn't settle, a run went on by direct minimisation, and any error from FEXCP is that first try's.", "known_errors": "Against measurements, this study's HSE06 values (r²SCAN's at metals) were off on average by 0.32 eV (28.4%) in 55 shifts of atoms at interfaces or defects (with the right sign in 50 of the 51 of 0.3 eV or more), 0.33 eV (12.1%) in 16 shifts between layers (with the right sign in 16 of the 16 of 0.3 eV or more) and 0.42 eV (42% of a typical shift of 1 eV) in 38 lines counted from another element's or from a metal's Fermi level. Our marks are 25% with nine right signs in ten for each of the first two groups, and 0.5 eV for the third. By those, the first misses. Without GeO₂'s values, whose miss led us to change Ge's PAW file, the first group was 0.29 eV (26.6%) off, and the first misses. 49 more measured values have no calculated one. A measured peak's assignment to a bonding is itself often inferred, and some were measured on another shell, as Ga's and Ge's 3d. Of the shifts in the first two groups, Ga's 6 were 0.39 eV (55%) off, too small; O's 12 were 0.50 eV (32.1%) off. As a test of the frozen core, HSE06's shifts between gas molecules were set against all-electron ΔSCF in PySCF: Cl 2p was, on average over 2 shifts, 0.04 eV (4%) too large; Zn 2p was, on average over 2 shifts, 0.07 eV (5%) too small; Ga 2p was, on average over 2 shifts, 0.08 eV (5%) too large; O 1s was, on average over 15 shifts, 0.02 eV (1%) off. In r²SCAN, a cell of twice the area moved six shifts in three clean stacks by up to 0.04 eV (4% of a shift of 1 eV), and a 4 × 4 mesh of k-points by up to 0.01. A shift between two layers includes this model's interface dipole. Its error can only be judged from the band offsets, which have the functional's own error too. In our DFT code's HSE06 its barrier for holes from amorphous InGaZnO₄ into amorphous SiO₂, as a mean over its interfaces, is 0.81 eV (51%) under one laboratory's measurement. Over this study's defects the size checks average 0.02, 0.03 and 0.07 eV at charges 0, ±1 and ±2 (about 9, 3 and 6% of the initial-state changes), though far-reaching forms have none. At ±3 and ±4, where few have one, the correction for the defect's images averages 0.4 eV (25%). No higher charge has one, so those are the least sure. ", "notes": ["With the defect in charge +1, 9 bonds beyond the defect's own atoms have formed or broken, so the changes include a rearrangement of the stack."], "conventions": "A shift is positive where the binding energy is higher, and counts from a layer's mean line in the clean stack: Zn 2p, Ga 2p and O 1s from that of the amorphous InGaZnO₄. A mean line is that of the layer's regular inner atoms, with their mean initial state and the mean screening of up to three of them. A shift's initial-state part is that of the core's Kohn–Sham level in the ground state, and its final-state part is the rest, which comes from how the hole is screened. Each binding energy is calculated as a difference from the same line in a gas, and put on an absolute scale by the measured Cl 2p₃/₂ at 207.22 eV in HCl (as given in Jolly, Lawrence Berkeley Laboratory report LBL-2565, 1974, on an old scale that is probably about 0.2 eV low), Zn 2p₃/₂ at 1029.1 eV in Zn (as given in J. Chem. Phys., 68, 696, 1978) and O 1s at 539.9 eV in H₂O (as given in Huang, J. Chem. Theory Comput., 20, 7990, 2024). A shift uses no measured value. The valence edge of amorphous InGaZnO₄ is its bulk's, at the layer's middle in the clean stack, in each functional's own bands, and a crystal's includes spin–orbit coupling. Its distance from this cell's last filled level is our DFT code's, with r²SCAN's for PBEsol. A measurement from the Fermi level is higher by that level's height over the edge. An IAO charge is an atom's charge in our DFT code's intrinsic atomic orbitals, in HSE06, without the hole. Atoms keep their numbers in the clean stack. A depth counts from the plane that divides two layers, which an interface's own atoms can lie on either side of. Interface 1 is amorphous InGaZnO₄ under amorphous SiO₂. Interface 2 is amorphous InGaZnO₄ over amorphous SiO₂. Added atoms follow the last. A change is an atom's binding energy with the defect, less its own in the clean stack. Places in Å count from the defect's centre, with z across the layers.", "mean_lines_of_the_clean_stack": [{"line": "Ga 2p", "layer": "amorphous InGaZnO₄", "inner_atoms": 13, "of_which_a_hole_counts_in_the_mean": 3, "shift_eV": "the zero", "Ga 2p binding energy from the valence edge of amorphous InGaZnO₄, less that of gaseous GaCl₃ from the vacuum, eV": {"HSE06": -11.17, "r²SCAN": -10.38, "PBEsol": -10.08}, "standard_deviation_of_their_initial_state_shifts_in_PBEsol_eV": 0.16, "slope_of_the_layer's_initial_state_shifts_along_z_in_PBEsol_eV_per_nm": -0.1, "part of the line that is screening by the other layers, in the continuum model, eV": 0.05}, {"line": "Zn 2p", "layer": "amorphous InGaZnO₄", "inner_atoms": 12, "of_which_a_hole_counts_in_the_mean": 3, "shift_eV": "the zero", "Zn 2p₃/₂ binding energy from the valence edge of amorphous InGaZnO₄, eV": {"HSE06": 1019.2, "r²SCAN": 1019.91, "PBEsol": 1020.07}, "standard_deviation_of_their_initial_state_shifts_in_PBEsol_eV": 0.22, "slope_of_the_layer's_initial_state_shifts_along_z_in_PBEsol_eV_per_nm": -0.1, "part of the line that is screening by the other layers, in the continuum model, eV": 0.05}, {"line": "O 1s", "layer": "amorphous InGaZnO₄", "inner_atoms": 48, "of_which_a_hole_counts_in_the_mean": 3, "shift_eV": "the zero", "O 1s binding energy from the valence edge of amorphous InGaZnO₄, eV": {"HSE06": 527.8, "r²SCAN": 528.65, "PBEsol": 529.04}, "standard_deviation_of_their_initial_state_shifts_in_PBEsol_eV": 0.29, "slope_of_the_layer's_initial_state_shifts_along_z_in_PBEsol_eV_per_nm": -0.1, "part of the line that is screening by the other layers, in the continuum model, eV": 0.04}, {"line": "O 1s", "layer": "amorphous SiO₂", "inner_atoms": 37, "of_which_a_hole_counts_in_the_mean": 3, "shift_eV": {"HSE06": 1.6, "r²SCAN": 1.64, "PBEsol": 1.53}, "O 1s binding energy from the valence edge of amorphous InGaZnO₄, eV": {"HSE06": 529.41, "r²SCAN": 530.29, "PBEsol": 530.57}, "standard_deviation_of_their_initial_state_shifts_in_PBEsol_eV": 0.22, "slope_of_the_layer's_initial_state_shifts_along_z_in_PBEsol_eV_per_nm": 0.53, "part of the line that is screening by the other layers, in the continuum model, eV": -0.09}], "the_same_atoms_in_the_clean_stack": [{"atom": "Zn41", "place": "2.3 Å into the amorphous InGaZnO₄ from interface 1", "bonds_angstrom": {"O223": 1.938, "O226": 1.944, "O178": 1.952, "O85": 1.969}, "iao_charge": 1.52, "Zn 2p shift, eV": {"HSE06": -0.1, "r²SCAN": -0.1, "PBEsol": -0.06}, "parts_of_PBEsol's_shift_eV": {"initial_state": -0.04, "final_state": -0.02}}, {"atom": "Ga11", "place": "2.5 Å into the amorphous InGaZnO₄ from interface 1", "bonds_angstrom": {"O61": 1.853, "O178": 1.897, "O65": 1.903, "O176": 2.045, "O205": 2.074}, "iao_charge": 1.05, "Ga 2p shift, eV": {"HSE06": 0.18, "r²SCAN": 0.16, "PBEsol": 0.16}, "parts_of_PBEsol's_shift_eV": {"initial_state": 0.08, "final_state": 0.08}}, {"atom": "O226", "place": "3.6 Å into the amorphous InGaZnO₄ from interface 1", "bonds_angstrom": {"Ga20": 1.934, "Zn41": 1.944, "In26": 2.041, "Zn49": 2.062}, "iao_charge": -1.02, "O 1s shift, eV": {"HSE06": 0.42, "r²SCAN": 0.42, "PBEsol": 0.45}, "parts_of_PBEsol's_shift_eV": {"initial_state": 0.31, "final_state": 0.14}}], "with_the_defect": [{"charge": "+1", "net_spin_moment_mu_B": 0, "Fermi levels at which our DFT code's HSE06 has it lowest of the charges that stayed at the defect, in eV over the valence edge of amorphous InGaZnO₄ where that layer comes nearest, in a gap of 2.62 eV": [0.0, 2.62], "place": "3.3 Å into the amorphous InGaZnO₄ from interface 1", "new_bonds_angstrom": {"Ga9–O231": 2.04, "Ga11–Cl246": 2.39, "In24–Cl246": 2.49, "Zn41–O196": 2.19, "Zn41–Cl246": 2.38, "Zn49–O79": 2.1, "Zn49–O202": 2.01}, "broken_bonds_angstrom": {"Ga17–O114": 2.43, "In26–O79": 3.11, "In30–O202": 2.73, "Zn49–O100": 3.01, "Zn60–O62": 2.7}, "atoms_with_a_hole": [{"atom": "Cl246", "which": "added", "place": "3.3 Å into the amorphous InGaZnO₄ from interface 1", "bonds_angstrom": {"Zn41": 2.379, "Ga11": 2.388, "In24": 2.489}, "bond_angles_degrees": [90, 116, 131], "iao_charge": -0.26, "Cl 2p₃/₂ binding energy from the valence edge of amorphous InGaZnO₄, eV": {"HSE06": 197.07, "r²SCAN": 197.84, "PBEsol": 198.04}}, {"atom": "Zn41", "which": "bonded to the added Cl", "place": "2.2 Å into the amorphous InGaZnO₄ from interface 1", "bonds_angstrom": {"O85": 1.954, "O223": 1.96, "O226": 2.03, "O196": 2.189, "Cl246": 2.379}, "iao_charge": 1.51, "Zn 2p shift, eV": {"HSE06": 0.69, "r²SCAN": 0.67, "PBEsol": 0.62}, "parts_of_PBEsol's_shift_eV": {"initial_state": 0.66, "final_state": -0.04}, "change_eV": {"HSE06": 0.79, "r²SCAN": 0.76, "PBEsol": 0.68}, "parts_of_PBEsol's_change_eV": {"initial_state": 0.69, "final_state": -0.01}}, {"atom": "Ga11", "which": "bonded to the added Cl", "place": "2.4 Å into the amorphous InGaZnO₄ from interface 1", "bonds_angstrom": {"O61": 1.81, "O65": 1.846, "O205": 2.012, "O176": 2.051, "Cl246": 2.388}, "iao_charge": 1.03, "Ga 2p shift, eV": {"HSE06": 0.79, "r²SCAN": 0.74, "PBEsol": 0.68}, "parts_of_PBEsol's_shift_eV": {"initial_state": 0.7, "final_state": -0.02}, "change_eV": {"HSE06": 0.61, "r²SCAN": 0.58, "PBEsol": 0.52}, "parts_of_PBEsol's_change_eV": {"initial_state": 0.62, "final_state": -0.1}}, {"atom": "O226", "which": "2.6 Å from the defect's centre", "place": "3.4 Å into the amorphous InGaZnO₄ from interface 1", "bonds_angstrom": {"Zn49": 1.932, "Ga20": 1.954, "Zn41": 2.03, "In26": 2.042}, "iao_charge": -1.0, "O 1s shift, eV": {"HSE06": 1.05, "r²SCAN": 1.0, "PBEsol": 0.99}, "parts_of_PBEsol's_shift_eV": {"initial_state": 0.93, "final_state": 0.06}, "change_eV": {"HSE06": 0.62, "r²SCAN": 0.58, "PBEsol": 0.55}, "parts_of_PBEsol's_change_eV": {"initial_state": 0.61, "final_state": -0.06}}], "near_atoms_angstrom": {"Cl246": [0.0, 0.0, 0.0], "Zn41": [-1.42, -1.55, 1.12], "Ga11": [1.6, 1.55, 0.86], "In24": [-1.13, 1.86, -1.21], "O226": [-0.24, -2.63, -0.14], "O205": [0.98, 2.34, -0.88], "O176": [1.27, 0.41, 2.53], "O85": [-2.95, -0.36, 0.87], "O100": [0.56, -1.42, -2.73], "Zn49": [1.69, -2.65, -0.23], "Ga20": [-0.86, -2.32, -1.97], "O61": [3.04, 0.93, -0.04], "O223": [-0.87, -1.17, 2.96], "O108": [-0.45, 1.13, -3.11], "Si147": [-0.18, 0.27, 3.35], "O209": [-1.96, 2.71, 0.62], "Zn54": [2.42, 1.3, -2.01]}, "PBEsol's initial-state changes of the near atoms' lines, with no hole, eV": {"Zn41 2p": 0.69, "Ga11 2p": 0.62, "In24 3d": 0.22, "O226 1s": 0.61, "O205 1s": 0.43, "O176 1s": 0.45, "O85 1s": 0.15, "O100 1s": -0.23, "Zn49 2p": 0.16, "Ga20 2p": 0.1, "O61 1s": 0.12, "O223 1s": 0.33, "O108 1s": 0.23, "Si147 2p": 0.38, "O209 1s": 0.07, "Zn54 2p": -0.02}}], "agreement_of_the_functionals_on_the_changes": {"margin": 0.1, "all methods": {"on_each_atom's_sign": {"agree": 3, "disagree": 0}, "on_each_pair's_order": {"agree": 2, "disagree": 0, "too_close_to_tell": 1}}, "r²SCAN against HSE06": {"on_each_atom's_sign": {"agree": 3, "disagree": 0}, "on_each_pair's_order": {"agree": 2, "disagree": 0, "too_close_to_tell": 1}, "mean_difference": -0.0333, "mean_absolute_difference_as_percent_of_the_mean_size": 5.0, "mean_absolute_difference_in_changes_between_atoms_as_percent_of_their_mean_size": 5.6}, "PBEsol against HSE06": {"on_each_atom's_sign": {"agree": 3, "disagree": 0}, "on_each_pair's_order": {"agree": 2, "disagree": 0, "too_close_to_tell": 1}, "mean_difference": -0.09, "mean_absolute_difference_as_percent_of_the_mean_size": 13.4, "mean_absolute_difference_in_changes_between_atoms_as_percent_of_their_mean_size": 22.2}}, "median minutes for one hole on 32 CPUs, with each functional starting from the last one's orbitals": {"PBEsol": 7.0, "r²SCAN": 5.8, "HSE06": 66.3}, "run_times": ["single points of the ground state in VASP, in PBEsol, then r²SCAN, then HSE06, 2 runs (245 atoms): 4,713 to 7,379 s each on 32 vCPUs (AMD EPYC, Intel Xeon).", "single points with a core hole in VASP, in PBEsol, then r²SCAN, then HSE06, 19 runs (245 atoms): 2,854 to 8,975 s each on 32 vCPUs (AMD EPYC, Intel Xeon)."]}